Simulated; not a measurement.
{"formula": "C7H4CoO2S", "space_group": "C2/c", "property": "magnetic ground state among collinear orders", "method": {"name": "r²SCAN+rVV10", "program": "dft", "known_error": "On insulators without a U in our tests, it told rightly whether a magnet has a net moment or is an antiferromagnet in 124 of 135, missed measured ordered moments by 0.4 μB on average, and gave an order to 9 of 22 that really have none. Its competing phases and elements may have used one too. Put on one zero, their energies agreed within 0.13 meV per atom in nine of ten, but about one magnetic run in fifty ended in another state."}, "notes": ["The moments are spins alone, and a site's is that within a sphere whose radius is about 0.4 of its atom's shortest bond.", "A label such as O1 counts that element's sites, in the structure's order.", "Without a U, the gap in r²SCAN+rVV10 of a compound with moments on an open d shell can be several times too narrow."], "caution": "Some of these results are doubtful; see the notes after them.", "values": {"magnetic_order": "antiferromagnetic", "kind_of_order_is_decided_in_this_method": true, "net_moment_μB_per_formula_unit": 0.0, "site_moments_μB": {"Co": [2.31, -2.31], "O1": [0.03, -0.03]}, "list_of_orders": [{"order": "the ground state's order (spins opposed in all of the Co–Co pairs at 3.36 Å, all at 3.41 Å and none at 12.00 Å)", "energy_meV_per_magnetic_atom": -72}, {"order": "spins opposed in all of the Co–Co pairs at 3.36 Å, all at 3.41 Å and all at 12.00 Å", "energy_meV_per_magnetic_atom": -72}, {"order": "spins opposed in none of the Co–Co pairs at 3.36 Å, all at 3.41 Å and none at 12.00 Å", "energy_meV_per_magnetic_atom": -70}, {"order": "spins opposed in none of the Co–Co pairs at 3.36 Å, all at 3.41 Å and all at 12.00 Å", "energy_meV_per_magnetic_atom": -70}, {"order": "parallel spins", "energy_meV_per_magnetic_atom": 0}]}, "structure": {"cell": {"a": 27.707, "b": 7.582, "c": 6.563, "beta": 101.92}, "sites": [["Co", "8f", 0.2228, 0.0529, 0.496], ["H", "8f", 0.0064, 0.185, 0.5445], ["H", "8f", 0.0351, 0.4908, 0.6397], ["H", "8f", 0.0676, 0.0572, 0.067], ["H", "8f", 0.1247, 0.4484, 0.246], ["C", "8f", 0.0455, 0.2134, 0.5916], ["C", "8f", 0.0614, 0.3844, 0.6449], ["C", "8f", 0.0796, 0.0773, 0.6028], ["C", "8f", 0.1115, 0.419, 0.7055], ["C", "8f", 0.1301, 0.1102, 0.6625], ["C", "8f", 0.1461, 0.2844, 0.7111], ["C", "8f", 0.1989, 0.3358, 0.7667], ["O", "8f", 0.2112, 0.4485, 0.9083], ["O", "8f", 0.2298, 0.2706, 0.6666], ["S", "8f", 0.1705, 0.0735, 0.1829]], "relaxed_in": "r²SCAN+rVV10", "starting_structure": "a measured one from the Crystallography Open Database"}, "ground_state": {"method": "r²SCAN+rVV10", "program": "dft", "energy_above_hull_meV_per_atom": 228}, "notes_on_the_results": {"notes": ["By their coarse meshes of k-points, the list's energies can be several meV off.", "Spins are opposed in all of the Co–Co pairs at 3.34 Å and in all at 3.38 Å. The spins form alternating (1 1 −1) layers, 2.0 to 3.0 Å apart.", "This is the lowest state found from 15 collinear starts. The list's distances and energies, per Co, are from rougher runs with fewer k-points, on the structure relaxed from parallel spins. With the two compared states relaxed and with the full k-points, this state lies 79 meV per Co below parallel spins. The list leaves out further states, from −39 up."]}}